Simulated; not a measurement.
{"title": "A matched pair for the selective deposition of HfO₂: HfCl₄, with SiMe₃(NMe₂) as the inhibitor, on Rh(111) and on SiO₂", "precursor": "HfCl₄ [hafnium tetrachloride]", "inhibitor": "SiMe₃(NMe₂) [(dimethylamino)trimethylsilane]", "co-reactant": "H₂O [water]", "series": ["Selective deposition: HfCl₄ [hafnium tetrachloride], after SiMe₃(NMe₂) [(dimethylamino)trimethylsilane], on two surfaces. The first is each member in turn, and the second is amorphous SiO₂ with 4.1 OH per nm²"], "method": "Plane-wave PAW DFT, on periodic slabs. Learned potentials quenched any glass and proposed the poses and paths, and r²SCAN+rVV10 refined the lowest, so it gives the structures, bond lengths and charges. The other functionals' energies are single points on those structures, with hybrids only where the slab has a gap. A lower pose or path may exist, and only a few sorts of first reaction were searched. On a layer those were up to three sorts at what is left of the surface, and one attack on the inhibitor.", "known_errors": "Such calculations failed our test of whether they predict a measured selectivity. A kinetic rule, which we fixed beforehand, turned their energies into a call of growth on one surface, on the other, or with no selectivity. It was right for 22 of 50 published cases (44%), where always saying “no selectivity” is right for 25. Of the 25 selective cases it got 6 and had 3 backwards, and it called 9 of the other 25 selective. Where all the functionals agreed it was right for 19 of 38. On 24 further cases it got 11, as does that same guess. This tests the slabs, the energies and that rule together, and says nothing of any one energy's accuracy. The simpler comparisons of rates that are given here weren't tested themselves, and neither they nor the methods' agreement should be read as a forecast of whether or where a film grows. Each surface is one small, ideal patch, which is taken to stay as it is. A rate is that of the most reactive site that was found, however scarce, so a face with few such sites can seem as reactive as one with many. Steps, grain boundaries, dirt, later reactions, the precursor's decomposition in the gas and the growth of nuclei are left out, so a ratio of first steps' rates isn't a film's selectivity. This method's transition states missed our check against measurements: r²SCAN+rVV10 put 18 of 19, mostly of small molecules on silicon and metals, lower against the gas than experiments do, and was off by 0.38 eV on average (76% of their mean size, or 3.7 decades in a rate at 250 °C), and rev-vdW-DF2 by 0.30 eV (59%). A second check judged r²SCAN+rVV10's mean errors by pass marks that we fixed beforehand. Its measurements are mostly of small molecules, and its desorptions mostly of weakly bound ones, near 200 K. The 55 free-energy barriers to desorption from metals were 22% off, mostly too high, which passes, but is no better than guessing one value for all (rev-vdW-DF2 was 30% off, mostly too low, and misses). Without Au and Ag r²SCAN+rVV10's error is 32%, which would miss. The 31 on bare oxides and graphite were 18% off, which passes (rev-vdW-DF2 was 29% off, and misses). The 20 prefactors of desorption were 1.5 decades off, mostly too high, which only just passes, but is no better than guessing one value for all. The 16 free-energy barriers to a first reaction on metals were 26% off, mostly too low, which misses (rev-vdW-DF2 was 26% off, mostly too low, and misses). The 14 free-energy barriers to a layer's decomposition on metals were 51% off, mostly too high, which misses, and is no better than guessing one value for all (rev-vdW-DF2 was 50% off, and misses). The worst was four times too high, in a perfect layer that left its fragments no free site, and 3 more layers gave no value. The 10 chances that a precursor reacts at a collision were 4.2 decades off, too high in 8, which misses, and is no better than guessing one value for all (rev-vdW-DF2 was 4.0 decades off, too high in 8, and misses). About half of those references are our estimates from the dose that saturates a face, whereas the calculation is for its best site. The 12 chances that H₂ or CH₄ reacts at a collision with a metal were 1.6 decades off, too high in 12, which passes (rev-vdW-DF2 was 1.0 decades off, too high in 10, and passes). The 43 full layers' densities were 27% off, which misses. On metals the outcome was right for 42 of 43 molecules that react on heating, and 18 of 27 that leave whole, which misses. Another 5 of its slowest cases hadn't ended. No rate was checked for a precursor of Mo, Ru or Hf, on a native oxide, or for any precursor on a layer. The SiO₂ slab isn't in its lowest form. The values here count from the slab as it was prepared, unless they say otherwise.", "definitions": "Energies are electronic ones, in eV, with no zero-point term. A binding energy, a top and a reaction energy count from the surface and the molecule apart, and are negative where they lie lower. A reaction's top is its highest saddle, or what stands in for one, and its products may lie higher still. Its barrier is that top above the whole molecule's bound state, as it's given. No barrier was searched between that state and the gas or a path's start, so the desorption barrier is taken as the binding's size. A reaction's values are those of the site where its path was followed, and its product may lie lower at another. A table of the fastest reaction's rates takes each method's own fastest at each temperature. But on a layer each reaction's way in from the gas was followed too, and gives the top where it's the harder step. A layer's loss counts from the intact layer, with any co-reactant apart. It's that of one of the better-held molecules, so a weaker one may go sooner, and the last ones later. A method that has no value for it is given r²SCAN+rVV10's in the fates. Those and the uptakes are a freshly dosed layer's, before any co-reactant. A star marks what is bound to the surface, and ·H a molecule or ligand that has taken up a hydrogen.", "rates": {"about": "Rates are by transition-state theory, from each named method's energies on r²SCAN+rVV10's structures, with a value for each temperature. The spread is the range of the methods' logarithms. rev-vdW-DF2 and optB88-vdW are close kin, so their agreement shows little. Gases are ideal, with their translation, rigid rotation, symmetry number and spin. Calculated vibrations are r²SCAN+rVV10's harmonic ones, of the whole molecule and of the surface's light atoms that it engages. A small imaginary one counts as real, and any under 50 cm⁻¹ is raised to that. Vibrations from the clean face are r²SCAN+rVV10's harmonic ones for the same sort of state without the inhibitor, so they leave out any entropy that crowding takes. Estimated vibrations come from a rule of ours, which turns a gas's rigid motions into soft vibrations and is fitted to calculated ones, so their prefactors are only typical ones. On 919 calculated states, most of them outside that fit, it misses the free energy's thermal part by 12% on average (about 13-fold in a rate at 280 °C), and by far more with bulky ligands, so it's shifted to match a like calculated state where there is one. Every site is taken to cover 0.2 nm², to match the calculated one, to ignore its neighbours and to trap each molecule that strikes it while it's empty. Desorption follows from that by detailed balance. “At once” marks a constant over kT/h, about 10¹³ s⁻¹, where this theory fails and no spread is given. A reaction's rate is how fast an unreacted site is converted for good, if that were its only reaction. A product can fall back until its by-product leaves, or until a further step uses it up, which is assumed to take a second. Only the time that a site spends unreacted is counted, unless a reaction's note says otherwise, so a rate can exceed that step's. A layer's group that leaves as a molecule counts as lost only once it's in the gas. An H atom that splits off an arriving molecule on a metal is assumed not to return. The rate includes the wait for a molecule, so it can't exceed the collisions, and methods that all reach that limit may still differ on the barrier. Tunnelling, other conformers and a weakly bound molecule's free gliding are left out, so the spread isn't the whole error. These are single steps on an ideal face, and not rates of growth.", "celsius": [150, 250, 350], "pressures_Pa": {"inhibitor": 100, "co-reactant": 100}}, "surfaces": {"Rh(111)": {"is": "bare Rh(111)", "note": "In r²SCAN+rVV10 this slab is slightly lower with weak magnetic moments, which are probably an artefact of the functional.", "work_function_eV": {"r²SCAN+rVV10": 5.22}}, "SiO₂": {"is": "amorphous SiO₂ with 4.1 OH per nm²", "note": "This is one patch of 1.5 nm² of one glass, whose sites differ from each other and from other patches'. It has strained small rings, and hollows about 5 Å deep.", "slab's_band_edges_from_the_vacuum_eV": {"r²SCAN+rVV10": {"highest_filled": -8.15, "lowest_empty": -1.93}, "HSE06-D3(BJ)": {"highest_filled": -9.09, "lowest_empty": -1.75}}}}, "precursor_on_the_clean_surfaces": {"Rh(111)": {"cell": "0.99 nm², 64 atoms before the gas, 3×3 k-points and 510 eV", "whole_molecule": {"held_by": "4 bonds between its Hf and the face's Rh and 3 bonds between its Cl and the face's Rh", "shortest_distances_Å": {"its Hf to the face's Rh": 2.47, "its Cl to the face's Rh": 2.41}, "its_most_stretched_bond": "Hf–Cl, by 9%", "bader_charge_of_the_bound_molecule_e": -0.14, "binding_energy_eV": {"r²SCAN+rVV10": -2.68, "rev-vdW-DF2": -2.13, "optB88-vdW": -2.13, "spread": "0.55 eV (21%)"}, "vibrations": "calculated", "desorption": {"log10_prefactor_per_second_at_250_C": 17.1, "log10_rate_constant_per_second": {"r²SCAN+rVV10": [-13.5, -7.7, -3.7], "rev-vdW-DF2": [-7.0, -2.4, 0.7], "optB88-vdW": [-7.1, -2.4, 0.7], "spread": [6.5, 5.3, 4.4]}}}, "fastest_reaction_by_r²SCAN+rVV10_at_250_C": {"equation": "HfCl₄ → HfCl₃* + Cl*", "doubts": ["Some of these results are doubtful; see the notes after them."], "sort": "scission of its Hf–Cl bond", "lengths_at_its_top_Å": {"Hf–Cl, parting": 3.17}, "bader_charge_of_the_gas's_atoms_at_its_end_e": -0.08, "reaction_energy_eV": {"r²SCAN+rVV10": -2.58, "rev-vdW-DF2": -2.04, "optB88-vdW": -1.99, "spread": "0.59 eV (23%)"}, "vibrations": "calculated", "log10_prefactor_per_second_at_250_C": 12.7, "notes_on_the_results": {"doubts": ["By r²SCAN+rVV10 at 250 °C its product mostly falls back, so its rate rests on the assumed further step, and would be higher if that is quicker, as when its parts move apart on the metal or one of them desorbs."]}}}, "SiO₂": {"cell": "1.45 nm², 101 atoms before the gas, 1×1 k-points and 540 eV", "whole_molecule": {"held_by": "2 bonds between its Hf and the face's O and 2 hydrogen bonds between its Cl and the face's H", "shortest_distances_Å": {"its Hf to the face's O": 2.32, "its Cl to the face's H": 2.36}, "its_most_stretched_bond": "Hf–Cl, by 6%", "bader_charge_of_the_bound_molecule_e": -0.04, "binding_energy_eV": {"r²SCAN+rVV10": -1.32, "rev-vdW-DF2": -1.03, "optB88-vdW": -1.28, "HSE06-D3(BJ)": -1.36, "ωB97M-V": -1.44, "spread": "0.41 eV (31%)"}, "vibrations": "calculated", "desorption": {"log10_prefactor_per_second_at_250_C": 17.4, "log10_rate_constant_per_second": {"r²SCAN+rVV10": [3.0, 5.7, 7.6], "rev-vdW-DF2": [6.4, 8.5, 9.9], "optB88-vdW": [3.5, 6.2, 8.0], "HSE06-D3(BJ)": [2.5, 5.4, 7.3], "ωB97M-V": [1.6, 4.6, 6.7], "spread": [4.8, 3.9, 3.2]}}}, "fastest_reaction_by_r²SCAN+rVV10_at_250_C": {"equation": "O–H* + HfCl₄ → O–HfCl₃* + HCl", "sort": "exchange of its Cl with the face's O–H", "lengths_at_its_top_Å": {"O–H, parting": 1.39, "H–Cl, forming": 1.43, "Hf–O, forming": 2.1}, "reaction_energy_with_the_by_product_in_the_gas_eV": {"r²SCAN+rVV10": -0.56, "rev-vdW-DF2": -0.43, "optB88-vdW": -0.59, "HSE06-D3(BJ)": -0.66, "ωB97M-V": -0.67, "spread": "0.24 eV (43%)"}, "desorption_barrier_of_the_by_product_eV": {"r²SCAN+rVV10": 0.5, "rev-vdW-DF2": 0.4, "optB88-vdW": 0.49, "HSE06-D3(BJ)": 0.43, "ωB97M-V": 0.49, "spread": "0.10 eV (20%)"}, "vibrations": "calculated", "log10_prefactor_per_second_at_250_C": 12.5}}}, "inhibitor_on_the_clean_surfaces": {"Rh(111)": {"cell": "0.99 nm², 64 atoms before the gas, 3×3 k-points and 510 eV", "whole_molecule": {"held_by": "1 bond between its N and the face's Rh", "shortest_distances_Å": {"its N to the face's Rh": 2.26}, "its_most_stretched_bond": "Si–N, by 5%", "bader_charge_of_the_bound_molecule_e": 0.11, "binding_energy_eV": {"r²SCAN+rVV10": -1.53, "rev-vdW-DF2": -1.17, "optB88-vdW": -1.26, "spread": "0.36 eV (24%)"}, "vibrations": "calculated", "desorption": {"log10_prefactor_per_second_at_250_C": 18.8, "log10_rate_constant_per_second": {"r²SCAN+rVV10": [1.1, 4.5], "rev-vdW-DF2": [5.4, 8.0, 9.7], "optB88-vdW": [4.3, 7.1, 9.0]}}}, "fastest_reaction_by_r²SCAN+rVV10_at_250_C": {"equation": "SiMe₃(NMe₂) → C₅H₁₄NSi* + H*, by C–H scission", "doubts": ["Some of these results are doubtful; see the notes after them."], "sort": "scission of one of its C–H bonds", "lengths_at_its_top_Å": {"C–H, parting": 1.45}, "bader_charge_of_the_gas's_atoms_at_its_end_e": -0.28, "reaction_energy_eV": {"r²SCAN+rVV10": -1.95, "rev-vdW-DF2": -1.5, "optB88-vdW": -1.5, "spread": "0.45 eV (23%)"}, "vibrations": "calculated and estimated", "log10_prefactor_per_second_at_250_C": 12.4, "notes_on_the_results": {"doubts": ["Its reaction energy is that of a lower form of the product, to which no way was calculated."]}}, "other_reactions": [{"equation": "SiMe₃(NMe₂) → SiMe₃* + NMe₂*", "doubts": ["Some of these results are doubtful; see the notes after them."], "r²SCAN+rVV10": {"reaction_energy_eV": -1.86}, "notes_on_the_results": {"doubts": ["Its top is a constrained structure, and no saddle.", "At 250 °C its product mostly falls back.", "On its path the molecule comes near its periodic image, so the values include that contact."]}}]}, "SiO₂": {"cell": "1.45 nm², 101 atoms before the gas, 1×1 k-points and 540 eV", "whole_molecule": {"held_by": "1 hydrogen bond between its N and the face's H", "shortest_distances_Å": {"its N to the face's H": 1.61}, "its_most_stretched_bond": "Si–N, by 3%", "bader_charge_of_the_bound_molecule_e": 0.12, "binding_energy_eV": {"r²SCAN+rVV10": -1.08, "rev-vdW-DF2": -1.06, "optB88-vdW": -1.3, "HSE06-D3(BJ)": -1.18, "ωB97M-V": -1.06, "spread": "0.24 eV (22%)"}, "vibrations": "calculated", "desorption": {"log10_prefactor_per_second_at_250_C": 18.4, "log10_rate_constant_per_second": {"r²SCAN+rVV10": [6.5, 8.8, 10.3], "rev-vdW-DF2": [9.0, 10.5], "optB88-vdW": [4.0, 6.7, 8.6], "HSE06-D3(BJ)": [5.4, 9.6], "ωB97M-V": [6.9, 9.1, 10.6]}}}, "fastest_reaction_by_r²SCAN+rVV10_at_250_C": {"equation": "O–H* + SiMe₃(NMe₂) → O–SiMe₃* + HNMe₂", "doubts": ["Some of these results are doubtful; see the notes after them."], "sort": "exchange of its NMe₂ with the face's O–H", "lengths_at_its_top_Å": {"O–H, parting": 2.16, "H–N, forming": 1.02, "Si–O, forming": 1.93}, "reaction_energy_with_the_by_product_in_the_gas_eV": {"r²SCAN+rVV10": -0.99, "rev-vdW-DF2": -0.92, "optB88-vdW": -1.02, "HSE06-D3(BJ)": -1.01, "ωB97M-V": -1.0, "spread": "0.10 eV (10%)"}, "desorption_barrier_of_the_by_product_eV": {"r²SCAN+rVV10": 0.51, "rev-vdW-DF2": 0.47, "optB88-vdW": 0.66, "HSE06-D3(BJ)": 0.54, "ωB97M-V": 0.54, "spread": "0.19 eV (37%)"}, "vibrations": "calculated", "log10_prefactor_per_second_at_250_C": 12.1, "notes_on_the_results": {"doubts": ["An approximate top stands in for its transition state, so its rate is rough.", "Its top is a saddle that a separate search of ours found, and wasn't converged again here."]}}}}, "inhibitor_layers": {"Rh(111)": {"form": "a layer of SiC₅H₁₄N from SiMe₃(NMe₂), held by C–Rh and N–Rh bonds (SiMe₃(NMe₂) → SiC₅H₁₄N* + ½ H₂)", "molecules_in_the_cell": 2, "molecules_per_nm2": 2.0, "height_Å": 5.4, "bonds_to_the_face": {"C–Rh": {"for_each_molecule": 1.0, "mean_Å": 2.08}, "N–Rh": {"for_each_molecule": 1.0, "mean_Å": 2.22}}, "share_of_the_face_hidden_from_above": 0.81, "widest_opening_from_above_Å": 3.1, "widest_opening_with_one_missing_Å": 4.9, "energy_of_adding_the_first_eV": {"r²SCAN+rVV10": -1.28, "rev-vdW-DF2": -0.99, "optB88-vdW": -1.05, "spread": "0.29 eV (23%)"}, "loss_by_heat": {"equation": "C₅H₁₄NSi* → CH₂* + C₄H₁₂NSi*", "doubts": ["Only the scission of one of each molecule's Si–C bonds was searched. Its other bonds may part far sooner.", "Some of these results are doubtful; see the notes after them."], "reaction_energy_eV": {"r²SCAN+rVV10": -0.42, "rev-vdW-DF2": -0.39, "optB88-vdW": -0.25, "spread": "0.17 eV (40%)"}, "vibrations": "calculated and estimated", "log10_rate_of_crossing_its_top_per_molecule_per_second": {"r²SCAN+rVV10": [10.1, 10.6, 11.0], "rev-vdW-DF2": [10.6, 11.0, 11.4], "optB88-vdW": [9.6, 10.3, 10.7], "spread": [1.0, 0.7, 0.7]}, "notes_on_the_results": {"doubts": ["By r²SCAN+rVV10 at 250 °C its product mostly falls back, so its rate of crossing is an upper limit on its decomposing by this path.", "In C₅H₁₄NSi* → CH₂* + C₄H₁₂NSi* nothing was followed to the gas. Its products lie where the path ended, which may be far above their lowest places. So the molecule may decompose nearly as fast as it crosses that top."]}}}, "SiO₂": {"form": "a layer of SiC₃H₉ from SiMe₃(NMe₂), held by Si–O bonds, in place of some of the face's H (SiMe₃(NMe₂) + H* → SiC₃H₉* + C₂H₇N)", "molecules_in_the_cell": 4, "molecules_per_nm2": 2.8, "height_Å": 3.1, "bonds_to_the_face": {"Si–O": {"for_each_molecule": 1.0, "mean_Å": 1.67}}, "share_of_the_face_hidden_from_above": 0.79, "widest_opening_from_above_Å": 3.2, "widest_opening_with_one_missing_Å": 5.1, "face's_protons_left_in_the_cell": {"O–H": 2}, "energy_of_adding_the_first_eV": {"r²SCAN+rVV10": -1.06, "rev-vdW-DF2": -0.97, "optB88-vdW": -1.11, "HSE06-D3(BJ)": -1.12, "ωB97M-V": -1.06, "spread": "0.15 eV (14%)"}, "loss_by_heat": {"equation": "C₃H₉OSi* + H* → C₃H₁₀OSi", "doubts": ["Some of these results are doubtful; see the notes after them."], "reaction_energy_with_the_by_product_in_the_gas_eV": {"r²SCAN+rVV10": 2.16, "rev-vdW-DF2": 1.95, "optB88-vdW": 2.21, "HSE06-D3(BJ)": 2.31, "ωB97M-V": 2.17, "spread": "0.36 eV (17%)"}, "vibrations": "calculated and estimated", "log10_rate_per_molecule_per_second": {"r²SCAN+rVV10": [-5.6, -1.4, 1.1], "rev-vdW-DF2": [-3.7, -0.4, 1.9], "optB88-vdW": [-6.0, -1.5, 1.2], "HSE06-D3(BJ)": [-7.2, -2.5, 0.2], "ωB97M-V": [-5.7, -1.7, 0.8], "spread": [3.5, 2.1, 1.7]}, "notes_on_the_results": {"doubts": ["Its top has no imaginary vibration among the atoms that were moved, so it's very flat, or needs more of the face to move.", "A path with a saddle 0.28 eV lower was passed over, for its poorer product or its other stages.", "The step C₃H₉OSi* + H* → C₃H₁₀OSi uses up a cell's 2 remaining acidic H, so by itself it can take at most 2 of its 4 molecules, and only thins the layer.", "The layer is crowded, in that its weakest molecule gains 0.4 eV less than a lone one in r²SCAN+rVV10. Any one molecule's loss can relieve that, so a fast loss may only thin the layer."]}}, "loss_by_H₂O": {"equation": "C₃H₉Si* + H₂O → C₃H₁₀OSi + H*", "doubts": ["Some of these results are doubtful; see the notes after them."], "reaction_energy_with_the_by_product_in_the_gas_eV": {"rev-vdW-DF2": 0.29, "optB88-vdW": 0.51, "HSE06-D3(BJ)": 0.46, "ωB97M-V": 0.45}, "vibrations": "calculated", "log10_rate_per_molecule_per_second": {"rev-vdW-DF2": [-12.5, -9.8], "HSE06-D3(BJ)": [-14.0, -11.0, -9.0], "ωB97M-V": [-13.4, -10.5, -8.6]}, "notes_on_the_results": {"doubts": ["The layer is crowded, in that its weakest molecule gains 0.4 eV less than a lone one in r²SCAN+rVV10. Any one molecule's loss can relieve that, so a fast loss may only thin the layer."]}}}}, "precursor_on_a_full_layer": {"Rh(111)": {"note": "These take the layer as given, though r²SCAN+rVV10 doesn't show it to stay at 150 or 250 or 350 °C.", "cell": "0.99 nm², with 106 atoms in the slab and its layer, 2×2 k-points and a cutoff of 510 eV", "whole_molecule": {"held_by": "no bond or hydrogen bond, going by distances", "shortest_distances_Å": {"its Cl to the face's Rh": 3.14}, "height_of_its_Hf_above_the_undisturbed_layer's_highest_heavy_atom_Å": 0.4, "bader_charge_of_the_bound_molecule_e": -0.07, "binding_energy_eV": {"r²SCAN+rVV10": -0.72, "rev-vdW-DF2": -0.62, "optB88-vdW": -0.86, "spread": "0.24 eV (33%)"}, "vibrations": "estimated", "desorption": {"log10_prefactor_per_second_at_250_C": 16.5, "log10_rate_constant_per_second": {"r²SCAN+rVV10": [9.2, 10.6, 11.5], "rev-vdW-DF2": [10.4, 11.6, 12.4], "optB88-vdW": [7.5, 9.3, 10.4], "spread": [2.9, 2.3, 2.0]}}}, "other_reactions": [{"equation": "[C₅H₁₄NSi]* + HfCl₄ → Cl* + [C₅H₁₄NSi]HfCl₃*, where the inhibitor's group is in square brackets", "r²SCAN+rVV10": {"reaction_energy_eV": -0.04}, "notes_on_the_results": {"doubts": ["At 250 °C its product mostly falls back."]}}], "notes_on_the_results": {"doubts": ["The whole precursor binds more strongly once it has entered between the inhibitors, which is listed as a reaction."]}}, "SiO₂": {"note": "These take the layer as given, though r²SCAN+rVV10 doesn't show it to stay at 350 °C.", "cell": "1.45 nm², with 149 atoms in the slab and its layer, 1×1 k-points and a cutoff of 540 eV", "whole_molecule": {"held_by": "no bond or hydrogen bond, going by distances", "shortest_distances_Å": {"its Hf to an inhibitor's C": 2.93}, "height_of_its_Hf_above_the_undisturbed_layer's_highest_heavy_atom_Å": 0.3, "bader_charge_of_the_bound_molecule_e": -0.02, "binding_energy_eV": {"r²SCAN+rVV10": -0.53, "rev-vdW-DF2": -0.39, "optB88-vdW": -0.66, "HSE06-D3(BJ)": -0.67, "ωB97M-V": -0.62, "spread": "0.28 eV (53%)"}, "vibrations": "estimated", "desorption": {"log10_prefactor_per_second_at_250_C": 16.5, "log10_rate_constant_per_second": {"r²SCAN+rVV10": [11.5, 12.5, 13.1], "rev-vdW-DF2": ["at once", "at once", "at once"], "optB88-vdW": [11.3, 12.1], "HSE06-D3(BJ)": [9.8, 11.1, 12.0], "ωB97M-V": [10.4, 11.6, 12.4]}}}, "fastest_reaction_by_r²SCAN+rVV10_at_250_C": {"equation": "O–H* + HfCl₄ → O–HfCl₃* + HCl", "doubts": ["Some of these results are doubtful; see the notes after them."], "sort": "exchange of its Cl with the face's O–H", "lengths_at_its_top_Å": {"O–H, parting": 1.55, "H–Cl, forming": 1.36, "Hf–O, forming": 2.05}, "vibrations": "calculated and from the clean face and estimated", "log10_prefactor_per_second_at_250_C": 11.6, "notes_on_the_results": {"doubts": ["Its product is a lower form that another search met, perhaps at another place, and no path to that form was searched."]}}, "other_reactions": [{"equation": "O–[C₃H₉Si]* + HfCl₄ → O–HfCl₃* + [C₃H₉Si]Cl, where the inhibitor's group is in square brackets", "doubts": ["Some of these results are doubtful; see the notes after them."], "notes_on_the_results": {"doubts": ["Its saddle wasn't followed down to the reactants and the products.", "Its product is a lower form that another search met, perhaps at another place, and no path to that form was searched."]}}]}}, "precursor_on_a_layer_with_one_molecule_missing": {"Rh(111)": {"note": "These take the layer as given, though r²SCAN+rVV10 doesn't show it to stay at 150 or 250 or 350 °C.", "cell": "0.99 nm², with 85 atoms in the slab and its layer, 2×2 k-points and a cutoff of 510 eV", "not_searched": ["No further reaction was searched, since in the learned potential the precursor reacts freely with the face itself."], "whole_molecule": {"held_by": "bonding of its Hf to the face's Rh and bonding of its Cl to the face's Rh", "shortest_distances_Å": {"its Cl to the face's Rh": 2.42, "its Hf to the face's Rh": 2.49}, "height_of_its_Hf_above_the_undisturbed_layer's_highest_heavy_atom_Å": -2.5, "bader_charge_of_the_bound_molecule_e": -0.24, "binding_energy_eV": {"r²SCAN+rVV10": -2.47, "rev-vdW-DF2": -2.03, "optB88-vdW": -2.03, "spread": "0.44 eV (18%)"}, "vibrations": "estimated", "desorption": {"log10_prefactor_per_second_at_250_C": 17.5, "log10_rate_constant_per_second": {"r²SCAN+rVV10": [-11.2, -5.7, -2.0], "rev-vdW-DF2": [-6.0, -1.5, 1.5], "optB88-vdW": [-6.0, -1.5, 1.5], "spread": [5.2, 4.2, 3.5]}}}, "fastest_reaction_by_r²SCAN+rVV10_at_250_C": {"equation": "HfCl₄ → HfCl₃* + Cl*", "doubts": ["Some of these results are doubtful; see the notes after them."], "sort": "scission of its Hf–Cl bond", "lengths_at_its_top_Å": {"Hf–Cl, parting": 3.1}, "reaction_energy_eV": {"r²SCAN+rVV10": -2.78, "rev-vdW-DF2": -2.37, "optB88-vdW": -2.42, "spread": "0.41 eV (15%)"}, "vibrations": "from the clean face and estimated", "log10_prefactor_per_second_at_250_C": 13.1, "notes_on_the_results": {"doubts": ["By r²SCAN+rVV10 at 250 °C its product mostly falls back, so its rate rests on the assumed further step, and would be higher if that is quicker, as when its parts move apart on the metal or one of them desorbs."]}}}, "SiO₂": {"note": "These take the layer as given, though r²SCAN+rVV10 doesn't show it to stay at 350 °C.", "cell": "1.45 nm², with 137 atoms in the slab and its layer, 1×1 k-points and a cutoff of 540 eV", "whole_molecule": {"held_by": "bonding of its Hf to the face's O", "shortest_distances_Å": {"its Hf to the face's O": 2.35}, "height_of_its_Hf_above_the_undisturbed_layer's_highest_heavy_atom_Å": -0.4, "bader_charge_of_the_bound_molecule_e": -0.06, "binding_energy_eV": {"r²SCAN+rVV10": -0.91, "rev-vdW-DF2": -0.67, "optB88-vdW": -0.95, "HSE06-D3(BJ)": -0.96, "ωB97M-V": -1.04, "spread": "0.37 eV (41%)"}, "vibrations": "estimated", "desorption": {"log10_prefactor_per_second_at_250_C": 17.4, "log10_rate_constant_per_second": {"r²SCAN+rVV10": [6.4, 8.5, 9.9], "rev-vdW-DF2": [9.2, 10.8, 11.9], "optB88-vdW": [5.9, 8.1, 9.6], "HSE06-D3(BJ)": [5.8, 8.0], "ωB97M-V": [4.8, 7.2, 8.8]}}}, "fastest_reaction_by_r²SCAN+rVV10_at_250_C": {"equation": "O–H* + HfCl₄ → O–HfCl₃* + HCl", "sort": "exchange of its Cl with the face's O–H", "lengths_at_its_top_Å": {"O–H, parting": 1.37, "H–Cl, forming": 1.45, "Hf–O, forming": 2.12}, "desorption_barrier_of_the_by_product_eV": {"r²SCAN+rVV10": 0.49, "rev-vdW-DF2": 0.39, "optB88-vdW": 0.46, "HSE06-D3(BJ)": 0.42, "ωB97M-V": 0.45, "spread": "0.10 eV (20%)"}, "vibrations": "calculated and from the clean face and estimated", "log10_prefactor_per_second_at_250_C": 13.1}, "other_reactions": [{"equation": "O–[C₃H₉Si]* + HfCl₄ → O–HfCl₃* + [C₃H₉Si]Cl, where the inhibitor's group is in square brackets"}]}}, "comparison": {"about": "These are calculated steps on ideal slabs, and no forecast of whether or where a film grows, even where the methods agree. A rule that we built on such steps called 22 of 50 published cases of selective deposition rightly (44%), where always saying “no selectivity” gets 25. What follows comes from the same states as the rates above. The precursor's uptake is how often an empty site gains it for at least a second. Where the bound molecule stays that long, every collision is assumed to count, less any that a calculated saddle before that state turns back. Otherwise it's the collisions times the chance of its likeliest reaction that leaves its central atom there. It has a range where a product can fall back or carry that atom off, or where the whole molecule, if it ignored its neighbours, would fill most sites but leaves within a second, as the further step that uses that state up takes a second or no time. Where r²SCAN+rVV10 has a by-product leave within that second, its calculated exit is the further step, and gives no range. By our own criterion the inhibitor stays where a lone molecule takes the layer's form within 100 s at 100 Pa, and then can't return to the gas within a second. A form that loses an H to a metal, or an acidic one to a bare metallic nitride's N or a metal's adsorbed O (whose hop to the metal is assumed), stays instead unless it's over 0.2 eV uphill in free energy, with that H adsorbed or gone as H₂ at 0.1 Pa, and always where we lack the H's energy. The layer is then taken to be complete, unless heat removes one of its molecules, or takes one over the top of a scission on a metal (other than a β hydrogen's), within a second, which may only thin it, and the precursor then has no rate. Nor has it where a form that wouldn't last crosses such a top, or loses one of two fragments other than H, sooner than it returns to the gas. Otherwise, where no form stays the surface is taken to be clean, though a few molecules may still break there, and where only another form does, whose layer wasn't calculated, the precursor has no rate. A layer is full by our own cut-off on what a further molecule gains, and a missing molecule's site is as it was before the inhibitor came. Further bonds, cross-links and reactions of a molecule's leftover ligands are left out, and only a few sorts of loss were searched. A form that has given off a by-product is assumed not to return, though on a hydroxylated oxide it might, by taking a neighbouring OH's proton.", "the_inhibitor's_fate": {"Rh(111)": {"note": "These leave out a possible way of decomposing, which wasn't searched.", "r²SCAN+rVV10": ["thins or decomposes", "thins or decomposes", "thins or decomposes"], "rev-vdW-DF2": ["thins or decomposes", "thins or decomposes", "thins or decomposes"], "optB88-vdW": ["thins or decomposes", "thins or decomposes", "thins or decomposes"]}, "SiO₂": {"r²SCAN+rVV10": ["stays", "stays", "is thinned by heat"], "rev-vdW-DF2": ["stays", "stays", "is thinned by heat"], "optB88-vdW": ["stays", "stays", "is thinned by heat"], "HSE06-D3(BJ)": ["stays", "stays", "is thinned by heat"], "ωB97M-V": ["stays", "stays", "is thinned by heat"]}}, "log10_of_the_precursor's_uptake_on_Rh(111)_over_that_on_SiO₂": {"without the inhibitor": {"r²SCAN+rVV10": [0.0, 0.0, 0.0], "rev-vdW-DF2": [0.1, 0.4, 0.0], "optB88-vdW": [0.0, 0.0, "-1.3 to 0.1"], "spread": [0.1, 0.4, 1.3]}}, "at_250_C": {"the inhibitor": "By r²SCAN+rVV10, on Rh(111) the inhibitor thins or decomposes, and on SiO₂ it stays. On Rh(111) heat breaks up a better-held molecule of the layer in very roughly 10^-11 s (C₅H₁₄NSi* → CH₂* + C₄H₁₂NSi*, -0.4 eV), though its fragments may rejoin. What that leaves can differ from the calculated gap. On SiO₂ the inhibitor's own barrier is rough, as its top is no saddle. On SiO₂ heat removes a better-held molecule of the layer in very roughly 10^1 s (C₃H₉OSi* + H* → C₃H₁₀OSi, +2.2 eV), but that uses up the acidic H, and so only thins it. What that leaves can differ from the calculated gap. On SiO₂ one more molecule would still lower the free energy, by about 0.5 eV. On SiO₂ our full layer is denser than most measured trimethylsilyl layers on silica, so a real one may block far less.", "without the inhibitor": "By r²SCAN+rVV10, on Rh(111) the precursor binds by 2.7 eV and stays, and is assumed to be taken up at every collision, which is an upper limit, as any barrier on its way in is left out. On SiO₂ the precursor is taken up by reacting (O–H* + HfCl₄ → O–HfCl₃* + HCl), at about 10^4 s⁻¹. Its calculated uptake is within tenfold on the two by all 3 methods. It's over 1 s⁻¹ on both by all 3 methods."}}, "run_times": {"about": "Measured hours of all the calculations that this pair draws on, most of which other records share. A card is a GPU.", "programs": ["dft", "dft", "PET-MAD-S 1.6.0", "simple-dftd3 1.7"], "r²SCAN+rVV10": {"core_hours": 1678.37}, "rev-vdW-DF2": {"core_hours": 56.06}, "optB88-vdW": {"core_hours": 70.96}, "HSE06-D3(BJ)": {"core_hours": 7.78, "card_hours": 0.2}, "ωB97M-V": {"core_hours": 23.59, "card_hours": 0.39}, "searches, and other runs": {"core_hours": 368.93, "card_hours": 0.22}}}